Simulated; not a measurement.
{"formula": "ZrTaN3", "space_group": "Pnma", "property": "elastic stiffness", "method": {"name": "r²SCAN, from the stresses under strains of about 1% with the atoms relaxed, at 0 K", "program": "dft", "known_error": "In our tests of r²SCAN on semiconductors and insulators without moments, the bulk modulus was typically 6% from the measured one (167 crystals), and the shear modulus 4%, mostly too high (57). The strained cells have tetrahedra with Blöchl's correction."}, "notes": ["The constants are the independent ones, in Voigt's notation, with x along a and y in the plane of a and b.", "The first three moduli are a polycrystal's, as Hill's means of Reuss's and Voigt's bounds, and they give the sound speeds and the Debye temperature. The hydrostatic bulk modulus is a single crystal's, in the limit of zero pressure. The minimum conductivity is Cahill's estimate of what vibrations alone would carry in the same solid fully disordered, at high temperature, and isn't the crystal's.", "An elastically stable crystal can still have unstable vibrations.", "The values leave out spin–orbit coupling."], "caution": "The crystal's structure or ground state is in some doubt; see the notes after the results.", "values": {"bulk_modulus_GPa": 265, "shear_modulus_GPa": 127, "young_modulus_GPa": 328, "poisson_ratio": 0.29, "elastically_stable": true, "elastic_constants_GPa": {"C11": 409, "C12": 165, "C13": 192, "C22": 628, "C23": 157, "C33": 363, "C44": 111, "C55": 114, "C66": 135}, "density_g_per_cm3": 9.72, "hydrostatic_bulk_modulus_GPa": 260, "bulk_modulus_bounds_GPa": [260, 270], "shear_modulus_bounds_GPa": [123, 131], "universal_anisotropy_index": 0.38, "bulk_over_shear_modulus": 2.09, "young_moduli_along_x_y_z_GPa": [296, 539, 262], "linear_compressibilities_along_x_y_z_per_TPa": [1.32, 0.82, 1.7], "longitudinal_sound_speed_km_per_s": 6.68, "transverse_sound_speed_km_per_s": 3.61, "mean_sound_speed_km_per_s": 4.03, "debye_temperature_K": 544, "minimum_lattice_thermal_conductivity_W_per_m_K": 1.6}, "structure": {"cell": {"a": 5.736, "b": 3.095, "c": 12.09}, "sites": [["Zr", "4c", 0.158, 0.25, 0.2024], ["Ta", "4c", 0.2552, 0.25, 0.9499], ["N", "4c", 0.0323, 0.25, 0.3996], ["N", "4c", 0.1432, 0.25, 0.785], ["N", "4c", 0.3717, 0.25, 0.562]], "relaxed_in": "r²SCAN", "starting_structure": "a calculated one from the Alexandria database"}, "ground_state": {"method": "r²SCAN", "program": "dft", "energy_above_hull_meV_per_atom": 54, "magnetic_order": "none"}, "notes_on_the_results": {"notes": ["The remaining notes are on the crystal's structure and ground state.", "In r²SCAN, a gap as narrow as this crystal's is often half the real one, or less."]}, "run_times": {"this_property": ["r²SCAN relaxation in a fixed cell for the elastic constants, 5 runs (20 atoms, 1,584 k-points): from 37 s (3 steps) to 84 s (6 steps) on 16 vCPUs, summing to 5.0 min.", "r²SCAN relaxation in a fixed cell for the elastic constants, 2 runs (20 atoms, 1,584 k-points, 6 steps): 6 to 8 s each on one H100 GPU.", "r²SCAN single point for the elastic constants (20 atoms, 1,584 k-points): 2.1 min on 4 vCPUs (Intel Xeon 6975P-C).", "Together these used 89 vCPU-minutes and 14 s of an H100."]}}